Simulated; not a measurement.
{"formula": "Mn2V2O7", "space_group": "P2_1/c", "property": "relaxed structure and formation energy", "method": {"name": "r²SCAN+U (U = 1.7 eV on Mn and 1 eV on V)", "program": "dft", "known_error": "On oxides and halides with a U in our tests, it missed measured formation enthalpies by 0.03 eV per atom and volumes by 1% on average. Its competing phases and elements may have used any of our builds. Put on one zero, their energies agreed within 0.13 meV per atom in nine of ten, but about one magnetic run in fifty ended in another state."}, "notes": ["A learned potential took the relaxation's first steps, and DFT finished it. No distortion of lower symmetry was looked for, except any that an order of spins or orbitals brings, so the crystal may be unstable against one.", "The hull is built from a list of measured and predicted phases of these elements, in the same method. Most of those were relaxed by a learned potential and then loosely by DFT, which in a few left the potential's cell as it was.", "The energies of the metals with a U, and of O₂, F₂ and Cl₂, each have a shift that is fitted to measured formation enthalpies.", "A label such as O1 counts that element's sites, in the structure's order.", "The formation energy is relative to Mn's fitted energy, V's fitted energy and O₂'s fitted energy.", "Its gap is called direct or indirect in the zone of the magnetic cell, which is twice as large as the crystal's primitive cell and folds its bands.", "In our tests on oxides of divalent Mn or Ni, the gap in r²SCAN with a U was mostly too narrow, by up to 1.8 eV.", "r²SCAN+U can choose the wrong magnetic order, or give one to a crystal that really has none."], "structure": {"cell": {"a": 4.957, "b": 10.43, "c": 5.445, "beta": 97.53}, "sites": [["Mn", "4e", 0.3935, 0.1536, 0.5977], ["V", "4e", 0.1448, 0.6192, 0.3338], ["O", "2a", 0, 0, 0], ["O", "4e", 0.1188, 0.2142, 0.2859], ["O", "4e", 0.2958, 0.5421, 0.1126], ["O", "4e", 0.3864, 0.6926, 0.5418]], "relaxed_in": "r²SCAN+U (U = 1.7 eV on Mn and 1 eV on V)", "before_relaxation": {"source": "a calculated one from the Alexandria database", "space_group": "P2_1/c", "cell": {"a": 5.048, "b": 10.606, "c": 5.558, "beta": 97.7}, "sites": [["Mn", "4e", 0.3934, 0.1548, 0.599], ["V", "4e", 0.1453, 0.6187, 0.3341], ["O", "2a", 0, 0, 0], ["O", "4e", 0.1202, 0.2127, 0.2874], ["O", "4e", 0.2983, 0.5405, 0.1166], ["O", "4e", 0.3852, 0.6935, 0.5422]]}}, "values": {"formation_energy_eV_per_atom": -2.324, "energy_above_hull_meV_per_atom": 6, "band_gap_eV": 1.79, "gap_is_direct": true, "least_direct_gap_eV": 1.79, "density_g_per_cm3": 3.85, "volume_Å3_per_atom": 12.69, "magnetic_order": "antiferromagnetic", "kind_of_order_is_decided_in_this_method": true, "net_moment_μB_per_formula_unit": 0.0, "dimensions_of_bonding": 3, "is_polar": false, "nearest_neighbours_Å": {"V–O": 1.7, "Mn–O": 2.1}, "neighbours": {"Mn": "6 O at 2.10 to 2.34 Å", "V": "4 O (2 at 1.70, 1 at 1.72 and 1 at 1.75 Å) [VO₄ tetrahedron, angles 105 to 115°]", "O1": "2 V at 1.75 Å (180° apart)", "O2": "1 V at 1.70 Å and 2 Mn at 2.13 and 2.27 Å", "O3": "1 V at 1.70 Å and 2 Mn at 2.10 and 2.34 Å", "O4": "1 V at 1.72 Å and 2 Mn at 2.14 and 2.16 Å"}, "shortest_distances_of_other_pairs_Å": {"Mn–V": 3.28, "Mn–Mn": 3.38, "V–V": 3.49}, "lowest_mixture_of_other_formulas": [{"formula": "Mn3V2O8", "space_group": "Cmce", "share_of_atoms": 0.591, "formation_energy_eV_per_atom": -2.3, "structure_is_from": "the Materials Project"}, {"formula": "MnV2O6", "space_group": "C2/m", "share_of_atoms": 0.409, "formation_energy_eV_per_atom": -2.333, "structure_is_from": "the Materials Project"}], "energy_above_that_mixture_meV_per_atom": -10}, "measured": ["Measured on Mn2V2O7 (beta, monoclinic thortveitite-like, C2/m): band gap 1.75 eV (powder, UV-vis diffuse reflectance).", "Measured on Mn2V2O7 (thortveitite type, C2/m): density 3.8 g/cm³ (X-ray).", "Measured on Mn2V2O7 (thortveitite type, C2/m): density 3.79 g/cm³ (pycnometry).", "Measured on Mn2V2O7 (phase not stated): smallest direct gap 1.75 eV (film, UV-visible absorption).", "Measured on Mn2V2O7 (phase not stated): smallest direct gap 1.75 eV (film, optical, Tauc plot).", "Measured on Mn2V2O7 (phase not stated): smallest direct gap 1.75 eV (film, optical direct transition).", "Measured on Mn2V2O7 (C2/m): volume 12.85 Å³/atom (diffraction)."], "notes_on_the_results": {"notes": ["Through its 6 O, Mn shares edges with 3 Mn, and corners with 6 V. Through its 4 O, V shares corners with 6 Mn and 1 V (V–O–V 180°).", "The crystal lies 6 meV per atom above another structure of this formula, a measured one (COD 9009314) in space group C2/m. That structure has a formation energy of −2.330 eV per atom and 12.7 Å³ per atom, and is listed with 11 atoms in its primitive cell. On its own mesh of k-points, that structure's gap is 1.3 eV in r²SCAN+U (a full calculation may find another magnetic order, and a gap that differs by about 1 eV).", "Occupations of the d shells' natural orbitals, out of 1 for each spin, with U = 1.7 eV on Mn and 1 eV on V: Mn, majority 1.00, 0.99 × 2, 0.98, 0.96 and minority 0.09, 0.07, 0.04, 0.03, 0.02; V, majority 0.36 × 2, 0.33, 0.31 × 2 and minority 0.35 × 2, 0.32, 0.29, 0.26."]}, "run_times": {"relaxation_and_ground_state": ["The learned potential PET-OMat, first guess at the structure, which DFT may not use (22 atoms): 9 s on 4 vCPUs (Intel Xeon).", "r²SCAN+U single point, 5 runs (22 atoms, spin-polarised): from 20 s to 32 s (both of those: 24 k-points, light settings) on 4 vCPUs (AMD EPYC), summing to 2.0 min.", "r²SCAN+U single point, 13 runs (spin-polarised): from 7 s (22 atoms, 24 k-points, light settings) to 33 s (44 atoms, 72 k-points) on 16 vCPUs (AMD EPYC), summing to 2.8 min.", "r²SCAN+U relaxation (22 atoms, 40 k-points, spin-polarised, 7 steps): 16 s on 16 vCPUs (AMD EPYC).", "r²SCAN+U single point with band energies, 3 runs (44 atoms, 72 k-points, spin-polarised): from 46 s (bands at 26 k-points) to 77 s (bands at 74 k-points) on 16 vCPUs (AMD EPYC), summing to 2.8 min.", "Together these used 1.7 vCPU-hours."]}}